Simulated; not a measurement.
{"formula": "Tl3Cr2Cl9", "space_group": "P6_3/mmc", "property": "relaxed structure and formation energy", "method": {"name": "r²SCAN+U+rVV10 (U = 1 eV on Cr)", "program": "our DFT code", "known_error": "On oxides and halides with a U in our tests, it missed measured formation enthalpies by 0.03 eV per atom and volumes by 2% on average. Its competing phases and elements may have used any of our builds. Put on one zero, their energies agreed within 0.13 meV per atom in nine of ten, but about one magnetic run in fifty ended in another state."}, "notes": ["A learned potential took the relaxation's first steps, and DFT finished it. No distortion of lower symmetry was looked for, except any that an order of spins or orbitals brings, so the crystal may be unstable against one.", "The values with spin–orbit coupling rest on a further run, with no atom moved and the spins started along c. All the others leave it out. In our tests on six compounds, our DFT code and VASP differed by 0.01 eV per atom on average in the coupling's effect on the formation energy.", "The hull is built from a list of measured and predicted phases of these elements, in the same method. Most of those were relaxed by a learned potential and then loosely by DFT, which in a few left the potential's cell as it was.", "The energies of the metals with a U, and of O₂, F₂ and Cl₂, each have a shift that is fitted to measured formation enthalpies.", "A label such as Tl1 counts that element's sites, in the structure's order.", "The formation energy is relative to hcp Tl, Cr's fitted energy and Cl₂'s fitted energy.", "Our list of phases has no other structure of this formula, so none was compared.", "Its gap is called direct or indirect in the zone of the magnetic cell, which is twice as large as the crystal's primitive cell and folds its bands.", "In our tests on five chlorides and bromides, the gap in r²SCAN with a U was up to 1.5 eV too narrow.", "r²SCAN+U+rVV10 can choose the wrong magnetic order, or give one to a crystal that really has none."], "structure": {"cell": {"a": 6.837, "c": 17.194}, "sites": [["Tl", "2b", 0, 0, 0.25], ["Tl", "4f", "1/3", "2/3", 0.0655], ["Cr", "4f", "1/3", "2/3", 0.6604], ["Cl", "6h", 0.509, 0.018, 0.25], ["Cl", "12k", 0.1718, 0.3436, 0.5876]], "relaxed_in": "r²SCAN+U+rVV10 (U = 1 eV on Cr)", "before_relaxation": {"source": "a calculated one from the Alexandria database", "space_group": "P6_3/mmc", "cell": {"a": 7.056, "c": 17.841}, "sites": [["Tl", "2b", 0, 0, 0.25], ["Tl", "4f", "1/3", "2/3", 0.057], ["Cr", "4f", "1/3", "2/3", 0.6621], ["Cl", "6h", 0.5153, 0.0306, 0.25], ["Cl", "12k", 0.176, 0.352, 0.5916]]}}, "values": {"formation_energy_eV_per_atom": -1.353, "energy_above_hull_meV_per_atom": 0, "band_gap_eV": 2.62, "gap_is_direct": false, "least_direct_gap_eV": 2.65, "density_g_per_cm3": 4.94, "volume_Å3_per_atom": 24.86, "magnetic_order": "antiferromagnetic", "kind_of_order_is_decided_in_this_method": true, "net_moment_μB_per_formula_unit": 0.0, "formation_energy_with_spin_orbit_eV_per_atom": -1.312, "band_gap_with_spin_orbit_eV": 2.6, "dimensions_of_bonding": 3, "is_polar": false, "nearest_neighbours_Å": {"Cr–Cl": 2.29, "Tl–Cl": 3.25}, "neighbours": {"Tl1": "12 Cl (6 at 3.42 and 6 at 3.45 Å) [TlCl₁₂ anticuboctahedron]", "Tl2": "12 Cl (3 at 3.25, 6 at 3.44 and 3 at 3.79 Å)", "Cr": "6 Cl (3 at 2.29 and 3 at 2.42 Å) [CrCl₆ octahedron, angles 84 to 93°]", "Cl1": "2 Cr at 2.42 Å (79° apart) and 4 Tl (2 at 3.42 and 2 at 3.79 Å)", "Cl2": "1 Cr at 2.29 Å and 4 Tl (1 at 3.25, 2 at 3.44 and 1 at 3.45 Å)"}, "shortest_distances_of_other_pairs_Å": {"Cr–Cr": 3.08, "Tl–Cr": 3.88}, "lowest_mixture_of_other_formulas": [{"formula": "Tl3CrCl6", "space_group": "R-3c", "share_of_atoms": 0.714, "formation_energy_eV_per_atom": -1.271, "structure_is_by_analogy": true}, {"formula": "CrCl3", "space_group": "R-3", "share_of_atoms": 0.286, "formation_energy_eV_per_atom": -1.428, "structure_is_from": "the Materials Project"}], "energy_above_that_mixture_meV_per_atom": -37}, "notes_on_the_results": {"notes": ["Through its 12 Cl, Tl1 shares faces with 6 Tl and 6 Cr, and corners with 12 Tl. Through its 12 Cl, Tl2 shares faces with 7 Tl and 4 Cr, and corners with 9 Tl and 3 Cr. Through its 6 Cl, Cr shares faces with 7 Tl and 1 Cr, and corners with 3 Tl.", "Occupations of the d shells' natural orbitals, out of 1 for each spin, with U = 1 eV on Cr: Cr, majority 0.99 × 3, 0.38, 0.37 and minority 0.26 × 2, 0.09 × 3."]}, "run_times": {"relaxation_and_ground_state": ["The learned potential PET-OMat, first guess at the structure, which DFT may not use (28 atoms): 9 s on 4 vCPUs (AMD EPYC).", "Our DFT code, r²SCAN+U+rVV10 single point, 8 runs (spin-polarised): from 11 s (28 atoms, 18 k-points, light settings) to 55 s (28 atoms, 32 k-points) on 16 vCPUs, summing to 3.8 min.", "Our DFT code, r²SCAN+U+rVV10 single point, 4 runs (28 atoms, 18 k-points, light settings): from 10 s to 17 s (spin-polarised) on 4 vCPUs (AMD EPYC), summing to 56 s.", "Our DFT code, r²SCAN+U+rVV10 relaxation, 5 runs (spin-polarised): from 28 s (28 atoms, 108 k-points, 2 steps) to 69 s (56 atoms, 8 k-points, 5 steps) on 16 vCPUs (Intel Xeon), summing to 4.4 min.", "Our DFT code, r²SCAN+U+rVV10 single point with band energies, 3 runs (56 atoms, spin-polarised): from 80 s (6 k-points, bands at 11 k-points) to 3.0 min (54 k-points, bands at 28 k-points) on 16 vCPUs (Intel Xeon), summing to 6.5 min.", "Our DFT code, r²SCAN+U+rVV10+SOC single point with band energies (56 atoms, 6 k-points, bands at 11 k-points): 2.7 min on 16 vCPUs (Intel Xeon).", "Together these used 4.7 vCPU-hours."]}}